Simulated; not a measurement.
{"material": "Pnma CaZrO₃(010) on Fm-3m CoSi₂(110)", "what": "A dielectric film's permittivity, and the inverse capacitance of its ideal interface, calculated in r²SCAN+rVV10", "check_against_measurements": "The interface capacitance from this method failed its check against measurements, so it is only an ideal, abrupt interface's and shouldn't be taken for a real device's. On six measured capacitors it did worse than guessing, being about 60 m²/F too low for two of amorphous Al₂O₃, for which sapphire stood in, and from 7 too low to 9 too high for the others. The permittivities were far better than guessing, but also missed the bars that were set beforehand: the static one through a few crystals with soft modes, and the electronic one narrowly.", "cell": {"method": "Both lattices are from r²SCAN+rVV10 in VASP, and the electrode is strained to fit the film. This is the pair's smallest fit, whose faces needn't be those that would grow. The learned potential PET-MAD, with D3's dispersion, relaxed 32 placings and chose the endings and how the two lie. r²SCAN+rVV10 in our DFT code then relaxed the stack to 0.01 eV/Å, within any symmetry that it nearly had, and with the electrode's last 3 Å held where that potential left it. The DFT runs have no spin. It wasn't searched for unstable modes, and nothing tests whether the two would react.", "film": {"bulk_lattice_lengths_A": [5.766, 7.999, 5.572], "atoms": 140, "thickness_between_outer_atoms_A": 26.7, "plane_at_the_interface_before_relaxing": "4 Zr and 4 O"}, "electrode": {"bulk_lattice_lengths_A": [5.308, 5.308, 5.308], "atoms": 54, "thickness_between_outer_atoms_A": 9.1, "plane_at_the_interface_before_relaxing": "3 Co and 6 Si", "strain_in_the_plane": "+5.0% and +2.4%"}, "shortest_distance_across": "1.73 Å, from the electrode's Si to the film's O"}, "definitions": "The permittivity is along the film's normal. For a film of thickness t, 1/C per area is t/(ε ε₀) plus this one interface's inverse capacitance, and a capacitor's other interface adds its own. t counts from where the film would begin if all its atoms had the density of its middle, and each Å by which that plane is moved into the film adds 11.29/ε m²/F. A negative value only means that the film acts thinner than t. The added oxide thickness is the same quantity in Å of SiO₂. The electrode's imperfect screening is included. A small part of that, the Fermi level's rise within its bands, was worked out from its levels outside the program. Here t counts from 0.84 Å above the electrode's highest atom. Our DFT code's own output counts t from the input's dielectric_boundary, midway between the two sides, and lacks that small part, so it prints another value.", "with_relaxed_ions": {"method": "r²SCAN+rVV10, on 5×3 k-points with 0.15 eV of Gaussian smearing. A charged sheet over the film draws in 3×10¹² electrons per cm², and the values come from a straight line through the potential's change in the film. The ions relax in its field, at 0 K, with the film free along its normal and in shear but clamped in its plane. Constant forces cancel those that the first relaxation left.", "program": "Our DFT code (PAW, 500 eV)", "known_error": "The permittivity was a median of 4% from measurements at room temperature, on 39 crystals, but four of the five measured above 30 came out 18 to 110% too high. The inverse capacitance failed its check, and in trials on about 40 stacks a thicker film, a tighter relaxation or an electrode's finer k-mesh moved it by up to 0.8 m²/F, but for one that then fell into another structure.", "warnings": ["Some of these results are doubtful; see the notes after them."], "errors_from_the_lines_bend_and_any_leak_alone": {"permittivity": 0.9, "inverse_capacitance_m2_per_F": 0.06}, "static_permittivity": 47.3, "inverse_interface_capacitance_m2_per_F": -0.4, "added_oxide_thickness_A": -0.1, "notes_on_the_results": {"warnings": ["The gate stack's results may be inaccurate because the permittivity varies by 1.8% near the middle of the film. Use a thicker film of one material.", "So high a permittivity rests on a soft mode, and is very sensitive to the lattice and the temperature."]}}, "with_frozen_ions": {"method": "r²SCAN+rVV10, on 5×3 k-points with 0.15 eV of Gaussian smearing. A charged sheet over the film draws in 3×10¹² electrons per cm², and the values come from a straight line through the potential's change in the film. The ions are frozen.", "program": "Our DFT code (PAW, 500 eV)", "known_error": "The permittivity was 5% too high on average, against 36 measured crystals. This inverse capacitance wasn't compared with measurements. A k-mesh twice as fine moved it by up to 0.3 m²/F on ten electrodes. VASP repeated it within 0.5 on five of the six stacks that had a value in both codes.", "warnings": ["Some of these results are doubtful; see the notes after them."], "errors_from_the_lines_bend_and_any_leak_alone": {"permittivity": 0.008, "inverse_capacitance_m2_per_F": 0.07}, "electronic_permittivity": 4.23, "inverse_interface_capacitance_m2_per_F": -1.7, "added_oxide_thickness_A": -0.6, "notes_on_the_results": {"warnings": ["The gate stack's results may be far off because 0.6% of the carriers leaked into the film. Try fewer carriers or a smaller smearing width. If the film atoms closest to the channel are conducting, move dielectric_boundary past them."]}}, "bulk_crystal": {"method": "The dielectric response of the film's bulk crystal in r²SCAN+rVV10, along the film's normal, at 0 K and in a fixed cell", "program": "our DFT code", "known_error": "Against measurements, the electronic value was 5% too high on average (41 crystals). The static one was a median of 5% off (43), but up to 60% too high where a mode is soft, and over three times too high in rutile.", "warnings": ["Some of these results are doubtful; see the notes after them."], "pressure_at_this_lattice_GPa": -0.7, "static_permittivity": 49.4, "electronic_permittivity": 4.23, "notes_on_the_results": {"warnings": ["The static dielectric tensor may be off by 0.2% because a polar mode is soft. Rerun with .accuracy('high') and without any SCF tolerance, then compare the two tensors."]}}, "structure": {"about": "As relaxed above. The first 140 atoms are the film's.", "cell_in_the_plane_A": [[5.572, 0.0], [0.0, 11.531]], "symbols": "Ca Ca O O O O Zr Zr O O Ca Ca O O O O Zr Zr O O Ca Ca O O O O Zr Zr O O Ca Ca O O O O Zr Zr O O Ca Ca O O O O Zr Zr O O Ca Ca O O O O Zr Zr O O Ca Ca O O O O Zr Zr O O Ca Ca O O O O Zr Zr O O Ca Ca O O O O Zr Zr O O Ca Ca O O O O Zr Zr O O Ca Ca O O O O Zr Zr O O Ca Ca O O O O Zr Zr O O Ca Ca O O O O Zr Zr O O Ca Ca O O O O Zr Zr O O Co Si Si Co Si Si Co Si Si Co Si Si Co Si Si Co Si Si Co Si Si Co Si Si Co Si Si Co Si Si Co Si Si Co Si Si Co Si Si Co Si Si Co Si Si Co Si Si Co Si Si Co Si Si", "positions_A": "2.91 0.36 42.87; 5.43 3.24 42.87; 3.32 2.59 43.05; 5.02 5.47 43.05; 1.04 1.77 41.54; 1.73 4.66 41.54; 0.01 0.02 41.12; 2.76 2.90 41.12; 4.52 3.96 40.69; 3.81 1.08 40.69; 2.84 5.47 39.07; 5.50 2.58 39.07; 2.18 3.13 39.09; 0.59 0.25 39.09; 3.87 1.16 37.56; 4.46 4.04 37.56; 2.77 2.89 37.10; -0.01 0.00 37.10; 1.68 4.62 36.64; 1.08 1.74 36.64; 2.70 0.30 35.10; 0.06 3.19 35.10; 3.38 2.64 35.10; 4.95 5.53 35.10; 1.09 1.73 33.56; 1.67 4.62 33.56; -0.01 0.00 33.10; 2.77 2.89 33.10; 4.46 4.04 32.64; 3.87 1.15 32.64; 2.85 5.47 31.11; 5.48 2.59 31.11; 2.17 3.13 31.11; 0.59 0.25 31.11; 3.87 1.16 29.57; 4.46 4.04 29.57; 2.77 2.89 29.11; -0.01 0.00 29.11; 1.68 4.62 28.65; 1.09 1.73 28.65; 2.69 0.30 27.12; 0.06 3.18 27.11; 3.38 2.64 27.11; 4.95 5.52 27.12; 1.07 1.74 25.56; 1.67 4.61 25.57; -0.03 0.00 25.12; 2.77 2.88 25.11; 4.46 4.03 24.67; 3.86 1.14 24.66; 2.84 5.46 23.13; 5.50 2.61 23.14; 2.20 3.11 23.10; 0.56 0.27 23.11; 3.84 1.14 21.52; 4.48 4.01 21.57; 2.79 2.91 21.08; -0.02 0.03 21.13; 1.70 4.64 20.70; 1.09 1.74 20.66; 2.69 0.33 19.21; 0.06 3.16 19.12; 3.39 2.67 19.05; 4.95 5.50 19.13; 1.19 1.56 17.72; 1.48 4.46 17.74; 0.12 11.47 17.14; 2.63 2.95 17.05; 4.29 4.29 16.55; 4.03 1.17 16.52; 2.91 6.13 42.87; 5.43 9.01 42.87; 3.32 8.35 43.05; 5.02 11.24 43.05; 1.04 7.54 41.55; 1.73 10.42 41.54; 0.01 5.79 41.12; 2.76 8.67 41.12; 4.52 9.73 40.69; 3.81 6.84 40.69; 2.84 11.23 39.07; 5.50 8.35 39.07; 2.18 8.90 39.09; 0.59 6.01 39.09; 3.87 6.93 37.56; 4.46 9.81 37.56; 2.77 8.65 37.10; -0.01 5.77 37.10; 1.68 10.39 36.64; 1.08 7.51 36.64; 2.70 6.07 35.09; 0.06 8.95 35.10; 3.38 8.41 35.10; 4.95 11.29 35.10; 1.09 7.50 33.56; 1.67 10.38 33.56; -0.01 5.77 33.10; 2.77 8.65 33.10; 4.46 9.80 32.64; 3.87 6.92 32.64; 2.85 11.23 31.11; 5.48 8.35 31.11; 2.17 8.89 31.11; 0.60 6.01 31.11; 3.88 6.92 29.58; 4.46 9.81 29.58; 2.77 8.65 29.12; -0.01 5.77 29.11; 1.67 10.38 28.65; 1.09 7.50 28.65; 2.70 6.07 27.11; 0.07 8.95 27.11; 3.39 8.41 27.12; 4.95 11.29 27.11; 1.09 7.49 25.58; 1.67 10.39 25.58; -0.02 5.77 25.13; 2.78 8.66 25.13; 4.48 9.79 24.67; 3.87 6.91 24.67; 2.82 11.25 23.10; 5.51 8.34 23.12; 2.18 8.91 23.15; 0.58 5.97 23.14; 3.88 6.91 21.61; 4.48 9.80 21.56; 2.78 8.64 21.16; -0.01 5.75 21.14; 1.67 10.40 20.77; 1.06 7.52 20.81; 2.71 6.03 19.09; 0.03 8.96 19.32; 3.38 8.44 19.19; 4.91 11.29 19.05; 1.08 7.43 17.93; 1.55 10.27 17.94; 5.55 5.93 17.18; 2.63 8.65 17.24; 4.36 9.72 16.39; 3.73 6.89 16.94; 5.36 1.11 6.00; 1.02 10.72 6.01; 4.13 10.72 6.02; 2.57 10.72 7.69; 3.90 1.11 7.71; 1.25 1.11 7.71; 5.36 1.12 9.51; 1.10 10.72 9.50; 4.06 10.72 9.50; 2.58 10.70 11.27; 3.88 1.10 11.29; 1.23 1.09 11.29; 5.30 1.06 13.12; 1.12 10.71 13.04; 3.98 10.72 13.10; 2.42 10.73 14.86; 3.75 1.16 14.81; 1.32 1.13 14.68; 5.36 4.96 6.00; 1.02 3.04 6.01; 4.13 3.04 6.02; 2.57 3.03 7.69; 3.90 4.95 7.71; 1.25 4.95 7.71; 5.37 4.95 9.53; 1.14 3.04 9.53; 4.01 3.04 9.54; 2.56 3.05 11.42; 3.93 4.99 11.34; 1.24 5.00 11.31; 5.39 5.04 13.20; 0.93 3.03 12.98; 4.13 3.05 13.06; 2.48 3.03 14.49; 3.87 4.74 14.92; 1.43 5.01 14.80; 5.36 8.80 6.00; 1.02 6.88 6.01; 4.13 6.88 6.02; 2.57 6.87 7.69; 3.90 8.80 7.71; 1.25 8.80 7.71; 5.37 8.80 9.51; 1.11 6.88 9.51; 4.06 6.88 9.51; 2.60 6.89 11.30; 3.95 8.79 11.33; 1.25 8.79 11.29; 5.43 8.77 13.18; 1.27 6.88 13.14; 4.03 6.90 13.13; 2.83 6.91 15.10; 4.02 9.00 14.83; 1.41 8.73 14.78"}, "run_times": ["structure search with the learned potential PET-MAD and D3 (194 atoms): 501 s on 16 vCPUs (AMD EPYC).", "r²SCAN+rVV10 relaxation of the stack in our DFT code (194 atoms): 655 s on 32 vCPUs (AMD EPYC).", "r²SCAN+rVV10 gating of the stack with frozen ions in our DFT code (194 atoms): 846 s on 32 vCPUs (AMD EPYC).", "r²SCAN+rVV10 gating of the stack with relaxed ions in our DFT code (194 atoms): 6,573 s on 60 vCPUs (Intel Xeon).", "r²SCAN+rVV10 dielectric response of the bulk crystal in our DFT code (20 atoms): 109 s on 16 vCPUs (AMD EPYC)."]}